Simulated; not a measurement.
{"formula": "CsMnZrSe3", "space_group": "Cmcm", "property": "magnetocrystalline anisotropy and orbital moments", "method": {"name": "r²SCAN with spin–orbit coupling, in the projected form, by second variation, summed by tetrahedra", "program": "dft", "known_error": "On 20 ferromagnetic metals in our tests, given their measured structures and orders, it had the measured easy direction for 16 and the anisotropy constant within a factor of two for 10, but another order can reverse its sign. r²SCAN has no unique form for spins that can tilt. On 60 random magnets with small cells, in the DFT code but with smearing, older PAW data and coarser k-meshes, the spin–orbit part in its multicollinear form, which we trust less, differed from the projected form's by a median of 21%, and had the other sign for 6. In the projected form, second variation came within 10% of self-consistent runs for 56 of the 58 of those that had both."}, "notes": ["The anisotropy field is 2K/M, the magnetic hardness is √(K/μ₀M²), and the bound on the energy product is for a coercivity as large as that field.", "The anisotropy is for 0 K, and includes the dipolar energy. We haven't tested the orbital moments against measurements.", "An element's sites are numbered as they come in the structure.", "The remaining notes are on the crystal's structure and ground state.", "Without a U, r²SCAN+rVV10 can turn an insulating sulfide or selenide with moments into a metal, as r²SCAN did GaV₄S₈ in our tests, though most such metals had no gap in HSE06 either.", "r²SCAN+rVV10 can give a metal moments that are too large, or that the real one lacks, and can choose the wrong order."], "caution": "The crystal's structure or ground state is in some doubt; see the notes after the results.", "values": {"anisotropy_constant_MJ_per_m3": 0.012, "anisotropy_energy_meV_per_magnetic_atom": 0.012, "easy_axis": "b", "hard_axis": "c", "direction_is_clear_of_the_k_point_error": true, "anisotropy_field_T": 0.11, "magnetic_hardness_parameter": 0.43, "bound_on_the_energy_product_kJ_per_m3": 15, "spin_magnetisation_T": 0.28, "orbital_moments_μB": {"spins along b": {"Mn": 0.025, "Zr": -0.027}, "spins along a": {"Mn": 0.026, "Zr": -0.024}}}, "structure": {"cell": {"a": 3.969, "b": 15.981, "c": 10.381}, "sites": [["Cs", "4c", 0, 0.2577, 0.25], ["Mn", "4c", 0, 0.538, 0.25], ["Zr", "4a", 0, 0, 0], ["Se", "4c", 0, 0.9431, 0.25], ["Se", "8f", 0, 0.3834, 0.5467]], "relaxed_in": "r²SCAN+rVV10", "starting_structure": "a calculated one from the Open Quantum Materials Database"}, "ground_state": {"method": "r²SCAN+rVV10", "program": "dft", "energy_above_hull_meV_per_atom": 20, "magnetic_order": "ferrimagnetic", "kind_of_order_is_decided_in_this_method": false}, "notes_on_the_results": {"notes": ["Spin–orbit coupling is added to the collinear state by second variation. In r²SCAN the spin moments within atomic spheres are Mn 3.92, Zr −0.31, Se1 0.05 μB. The magnetic atoms are taken to be those of Mn.", "The easiest direction is b. Spins along a cost 0.0122 meV per magnetic atom more, and along c, the hardest, 0.3982. The barrier between the first two is K = 0.0119 MJ/m³, to within about 0.0057 from the k-points and how they are summed.", "In meV per magnetic atom, the energy along a less that along b is made of +0.048 from spin–orbit coupling in second variation with smearing, −0.004 from removing the smearing and −0.032 from the dipolar fields between the atoms (without a sample's shape). Half the change in each element's spin–orbit energy is Cs +0.002, Mn +0.051, Zr −0.024, Se +0.016. That splits what two elements cause together equally between them, and would add up to the first part if second order were exact.", "Orbital moments are means over a site's atoms, projected on orthogonalised (Löwdin) atomic orbitals, in second variation, and positive where parallel to the atom's spin.", "The dipolar part is summed over the spin density of the run without spin–orbit coupling. It leaves out each atom's field on itself, taking an atom to be all the points that lie nearest to it. With touching spheres as the atoms, it would be −0.031 meV per magnetic atom, in place of −0.032.", "In its projected form, r²SCAN sees the spin density only along the direction that is being tested, so a tilt of the spins away from that direction has no exchange field.", "The finest k-mesh has 1,152 points. The directions' energies are summed on it by tetrahedra, which have no smearing but converge more slowly with the k-mesh. The density, the spin and orbital moments and the elements' shares have a Gaussian smearing of 0.1 eV. The PAW data and the cutoff, of 528 eV, are the defaults of the DFT code.", "The remaining notes are on the crystal's structure and ground state.", "The magnetic order is undecided, since the lowest states are too close to rank with confidence."]}, "run_times": {"this_property": ["r²SCAN single point (12 atoms, 144 k-points, spin-polarised): 52 s on 8 vCPUs (Intel Xeon).", "NumPy and SciPy, dipolar sum over the spin density: 18 s on 8 vCPUs (Intel Xeon).", "r²SCAN single point with force-theorem magnetic anisotropy, continued from the converged state (12 atoms, 144 k-points, 1,152-point k-mesh for the non-self-consistent bands, spin-polarised): 10 min on 8 vCPUs (Intel Xeon).", "Together these used 90 vCPU-minutes."]}}